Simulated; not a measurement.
{"formula": "Pd8Ge2As", "space_group": "C2/m", "property": "Bader charges", "method": {"name": "r²SCAN, with Bader's analysis of the density", "program": "our DFT code", "known_error": "In our tests on over 100 crystals, our DFT code's and VASP's mean charges of an element differed by 0.01 e in the median, and by about 0.3 e at most, in perchlorates, where our DFT code's match a calculation with all the electrons."}, "notes": ["Sites are numbered by element in the order of the structure's list, and are given only where an element's atoms differ by 0.05 e or more.", "A Bader charge is not an oxidation state: in a salt it's usually smaller, and in an alloy it also counts how the atoms share the space.", "Our own script averages the atoms' charges, and gives any maximum of the density on a bond between two like atoms of a non-metal or metalloid to those atoms.", "Electrons between the atoms, as in an electride, count as an atom's unless the density has a maximum there."], "structure": {"cell": {"a": 14.812, "b": 4.108, "c": 5.785, "beta": 108.05}, "sites": [["Pd", "4i", 0.0928, 0, 0.4501], ["Pd", "4i", 0.1658, 0, 0.9659], ["Pd", "4i", 0.2957, 0, 0.6929], ["Pd", "4i", 0.4727, 0, 0.2215], ["Ge", "4i", 0.3196, 0, 0.3014], ["As", "2a", 0, 0, 0]], "relaxed_in": "r²SCAN", "starting_structure": "a calculated one from the Alexandria database"}, "values": {"mean_charges_e": {"Pd": -0.15, "Ge": 0.52, "As": 0.16}, "charges_of_unlike_sites_e": {"Pd1": -0.13, "Pd2": -0.19, "Pd3": -0.15, "Pd4": -0.12}, "mean_basin_volumes_Å3": {"Pd": 16.0, "Ge": 12.4, "As": 14.4}}, "ground_state": {"method": "r²SCAN", "program": "our DFT code", "energy_above_hull_meV_per_atom": 5, "magnetic_order": "none"}, "run_times": {"this_property": ["Our DFT code, r²SCAN single point with Bader charges (11 atoms, 576 k-points): 22 s on 16 vCPUs (AMD EPYC)."]}}